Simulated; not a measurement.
{"formula": "Ag14Mg2Te9", "space_group": "P-1", "property": "effective masses", "method": {"name": "r²SCAN+rVV10 without spin–orbit coupling or phonons, as the bare bands' conductivity masses, averaged over each edge's carriers at 300 K", "program": "The DFT code and BoltzTraP2 26.3.1"}, "notes": ["A carrier's mass is the harmonic mean over directions.", "The distance to the next band is the least at one k-point, among the states within 0.1 eV of the edge.", "Spin–orbit coupling on its heavy atoms can change the masses markedly.", "The remaining notes are on the crystal's structure and ground state.", "The ground state's band edges weren't searched for again with spin–orbit coupling, so its gap with that may be too wide. The ground state's two gaps alone don't show whether spin–orbit coupling has inverted the bands.", "r²SCAN+rVV10 puts Cu's and Ag's filled d levels too high, so such a compound's gap is typically 0.6 to 1.1 eV too narrow, and can close.", "With spin–orbit coupling a gap in r²SCAN+rVV10 is usually too narrow, unless the bands are inverted, so it needn't be nearer the real one than the gap without."], "caution": "Some of these results are doubtful; see the notes after them.", "values": {"electron_mass_mₑ": 0.064, "electron_masses_by_direction_mₑ": {"at 9° from the normal to the ac plane": 0.048, "at 18° from [10−1]": 0.054, "at 8° from [101]": 0.13}, "electron_density_of_states_mass_mₑ": 0.06, "effective_density_of_conduction_states_at_300_K_per_cm3": 3.7e+17, "conduction_bottom_at": "Γ", "distance_to_the_next_conduction_band_eV": 0.81, "hole_mass_mₑ": 0.42, "hole_masses_by_direction_mₑ": {"at 15° from the normal to the ac plane": 0.27, "at 20° from a": 0.39, "at 20° from c": 1.2}, "hole_density_of_states_mass_mₑ": 0.75, "effective_density_of_valence_states_at_300_K_per_cm3": 1.6e+19, "valence_top_at": "Γ", "distance_to_the_next_valence_band_eV": 0.01}, "structure": {"cell": {"a": 7.959, "b": 8.086, "c": 11.23, "alpha": 89.65, "beta": 89.21, "gamma": 61.43}, "sites": [["Ag", "2i", 0.0169, 0.2766, 0.3841], ["Ag", "2i", 0.0505, 0.6649, 0.1112], ["Ag", "2i", 0.0839, 0.9419, 0.2576], ["Ag", "2i", 0.2272, 0.0153, 0.5729], ["Ag", "2i", 0.3468, 0.988, 0.0849], ["Ag", "2i", 0.3544, 0.6693, 0.9508], ["Ag", "2i", 0.3961, 0.6698, 0.4312], ["Mg", "2i", 0.2867, 0.3515, 0.7401], ["Te", "1a", 0, 0, 0], ["Te", "2i", 0.054, 0.6236, 0.3571], ["Te", "2i", 0.2999, 0.3351, 0.9889], ["Te", "2i", 0.3353, 0.6706, 0.6913], ["Te", "2i", 0.3991, 0.9958, 0.3348]], "relaxed_in": "r²SCAN+rVV10", "starting_structure": "a calculated one from the Alexandria database"}, "ground_state": {"method": "r²SCAN+rVV10", "program": "dft", "energy_above_hull_meV_per_atom": 56, "magnetic_order": "none"}, "notes_on_the_results": {"notes": ["The gap of these bands, 0.25 eV, is well under HSE06's with spin–orbit coupling, 0.44, so a light band's mass is probably too light."], "on_the_method": {"known_error": "These bands' gap is far from HSE06's, which our tests don't cover, and a light band's mass can then be off by a factor of two or more."}}, "run_times": {"this_property": ["r²SCAN+rVV10 single point with band energies, 6 runs (25 atoms, 48 k-points): from 61 s (bands at 46 k-points) to 2.9 min (bands at 268 k-points) on 16 vCPUs, summing to 13 min.", "BoltzTraP2, band interpolation and Boltzmann transport (25 atoms, 4 bands, 792 irreducible k-points): 21 s on 4 vCPUs (Intel Xeon).", "Together these used 3.4 vCPU-hours."]}}